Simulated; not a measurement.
{"formula": "Mg2SnSe4", "space_group": "Pnma", "property": "surface energy and band edges", "of": {"face": "(0 1 0)", "termination": "half a plane of MgSe2, with MgSnSe2 at 1.97 Å beneath it as cut"}, "method": {"name": "r²SCAN+rVV10 on a slab", "program": "dft"}, "notes": ["The cut leaves half of one plane on each side, and a face that ends in a whole plane can have very different values.", "The cut breaks 13.5 Mg–Se (2.67 to 2.84 Å) and 2.3 Sn–Se (2.54 Å) bonds per nm², for the two new faces together.", "The slab is bare and stoichiometric. A learned potential (PET-OMat) chose its cut and starting positions, from which r²SCAN+rVV10 relaxed it, with its middle held.", "The values leave out spin–orbit coupling.", "The remaining notes are on the crystal's structure and ground state.", "The gap in r²SCAN+rVV10 is typically 20 to 30% too narrow, by our tests.", "With spin–orbit coupling a gap in r²SCAN+rVV10 is usually too narrow, so it needn't be nearer the real one than the gap without."], "caution": "Some of these results are doubtful; see the notes after them.", "values": {"surface_energy_J_per_m2": null, "ionisation_energy_eV": null, "electron_affinity_eV": null}, "structure": {"cell": {"a": 13.61, "b": 7.88, "c": 6.517}, "sites": [["Mg", "4a", 0, 0, 0], ["Mg", "4c", 0.2314, 0.25, 0.5006], ["Sn", "4c", 0.4116, 0.25, 0.92], ["Se", "4c", 0.0782, 0.25, 0.7562], ["Se", "4c", 0.4076, 0.25, 0.3032], ["Se", "8d", 0.1694, 0.5018, 0.239]], "relaxed_in": "r²SCAN+rVV10", "starting_structure": "a calculated one from the Materials Project", "slab": {"atoms": 56, "thickness_A": 15.8, "surface_cell": {"a": 6.52, "b": 13.61, "gamma": 90.0}}}, "ground_state": {"method": "r²SCAN+rVV10", "program": "dft", "energy_above_hull_meV_per_atom": 11, "magnetic_order": "none"}, "notes_on_the_results": {"notes": ["More than 3.5 Å below the face, neighbouring atoms move 0.6 Å against each other as the slab relaxes, so it may no longer be a piece of this crystal. So its figures are unreliable, and none is given as a value.", "The remaining notes are on the crystal's structure and ground state.", "The ground state's band edges weren't searched for again with spin–orbit coupling, so its gap with that may be too wide."], "on_the_method": {"known_error": "None applies, since it gives no value."}}, "run_times": {"this_property": ["The learned potential PET-OMat, first guess at the structure, which DFT may not use (28 atoms): 9 s on 4 vCPUs (AMD EPYC).", "The learned potential PET-OMat, screening and relaxations of candidate slabs, 3 runs (at most 128 atoms): from 1.8 min (1 face) to 8.8 min (13 faces) on 16 vCPUs (AMD EPYC), summing to 13 min.", "r²SCAN+rVV10 relaxation in a fixed cell (28 atoms, 9 k-points, cell with vacuum, 6 steps): 24 s on 16 vCPUs (AMD EPYC).", "r²SCAN+rVV10 single point (28 atoms, 12 k-points, cell with vacuum): 16 s on 16 vCPUs (AMD EPYC).", "r²SCAN+rVV10 single point, 2 runs (28 atoms): 22 s (24 k-points) and 48 s (32 k-points) on 4 vCPUs (Intel Xeon 6975P-C).", "r²SCAN+rVV10 relaxation in a fixed cell, 6 runs (cell with vacuum): from 53 s (56 atoms, 9 k-points, 6 steps) to 4.8 min (168 atoms, 4 k-points, 7 steps) on 16 vCPUs (AMD EPYC), summing to 12 min.", "r²SCAN+rVV10 single point, 9 runs: from 14 s (56 atoms, 2 k-points, cell with vacuum) to 2.8 min (168 atoms, 4 k-points, cell with vacuum) on 16 vCPUs (AMD EPYC), summing to 8.9 min.", "r²SCAN+rVV10 single point (28 atoms, 4 k-points, cell with vacuum): 29 s on 4 vCPUs (AMD EPYC).", "r²SCAN+rVV10 single point with band energies, 3 runs (cell with vacuum): from 1.8 min (56 atoms, 12 k-points, bands at 16 k-points) to 11 min (168 atoms, 4 k-points, bands at 14 k-points) on 16 vCPUs (AMD EPYC), summing to 16 min.", "r²SCAN+rVV10 single point with band energies (28 atoms, 18 k-points, bands at 1 k-point): 29 s on 4 vCPUs (AMD EPYC).", "HSE06 single point with band energies (28 atoms, 18 k-points, bands at 1 k-point): 39 s on 32 vCPUs (AMD EPYC).", "HSE06 single point, 3 runs (cell with vacuum): from 40 s (28 atoms, 4 k-points) to 4.1 min (112 atoms, 1 k-point) on 16 vCPUs (AMD EPYC), summing to 6.2 min.", "Together these used 16 vCPU-hours.", "These runs were for 4 cuts of its faces together."]}}